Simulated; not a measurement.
{"formula": "Ag4Au5", "space_group": "I4/mmm", "property": "Mössbauer parameters", "of": {"nucleus": "197Au"}, "method": {"name": "r²SCAN", "program": "dft", "known_error": "Those of linear gold(I) were 11 to 38% too small, and those of square-planar gold(III) up to 1.9 mm/s off, most of all where the measured one is near zero."}, "notes": ["Spin–orbit coupling is left out, which can move the gradients at and beside Au. In our tests it moved some heavy elements' by next to nothing, and Bi's in Bi₂Se₃ by over half."], "caution": "The crystal's structure or ground state is in some doubt; see the notes after the results.", "values": {"sites": {"Au1": {"isomer_shift_mm_per_s": null, "quadrupole_splitting_mm_per_s": -0.19, "Vzz_1e21_V_per_m2": -1.83, "asymmetry": 0, "Vzz_axis": "along c (towards a neighbouring Au)"}, "Au2": {"isomer_shift_mm_per_s": null, "quadrupole_splitting_mm_per_s": 0.96, "Vzz_1e21_V_per_m2": 8.82, "asymmetry": 0.38, "Vzz_axis": "at right angles to c"}}}, "structure": {"cell": {"a": 10.099, "c": 3.092}, "sites": [["Ag", "8i", 0.3349, 0, 0], ["Au", "2a", 0, 0, 0], ["Au", "8h", 0.3324, 0.3324, 0]], "relaxed_in": "r²SCAN", "starting_structure": "a calculated one from the Alexandria database"}, "ground_state": {"method": "r²SCAN", "program": "dft", "energy_above_hull_meV_per_atom": 56, "magnetic_order": "none"}, "notes_on_the_results": {"notes": ["The parameters are for atoms at rest. Velocities are for the γ ray of 77.3 keV. The splitting has the sign of eQVzz, for the ground level's tabulated quadrupole moment Q of +547 mb (Stone, IAEA, INDC(NDS)-0833, 2021). A site's number counts its element's sites in the structure's order.", "At Au1 the isomer shift comes out as −0.32 mm/s.", "At Au2 the isomer shift comes out as +0.23 mm/s.", "By Löwdin's projections in the DFT code, Au1's d orbitals hold 9.76 electrons, and dxy + dx²−y² − (dxz + dyz)/2 − dz² is 0.00, with z along the axis of Vzz; Au2's d orbitals hold 9.79 electrons, and dxy + dx²−y² − (dxz + dyz)/2 − dz² is −0.02, with z along the axis of Vzz. These counts move charge from anions to cations, so they compare only between sites with like neighbours, and to about 0.03 electron. A positive imbalance makes Vzz more positive, but uneven p orbitals, which aren't counted, often outweigh it.", "The isomer shift is against a source in Pt, from the density at the nucleus by a straight line that is fitted to the measured shifts of 12 sites. It misses those by nearly a fifth of their range, so the shift isn't given as a value.", "The remaining notes are on the crystal's structure and ground state.", "Another structure of this formula, one from Alexandria in space group I4/mmm too, with much the same sites, lies 45 meV per atom below the crystal."]}, "run_times": {"this_property": ["r²SCAN single point with electric field gradients (9 atoms, 2,560 k-points): 41 s on 4 vCPUs (Intel Xeon).", "r²SCAN single point with electric field gradients on a coarser k-mesh as a check (9 atoms, 1,536 k-points): 33 s on 4 vCPUs (Intel Xeon).", "r²SCAN single point (9 atoms, 648 k-points): 17 s on 4 vCPUs (AMD EPYC).", "Together these used 6.1 vCPU-minutes."]}}